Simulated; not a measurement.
{"formula": "Rb3NaCe2Se6", "space_group": "C2/m", "property": "band gap", "method": {"name": "HSE06, without phonons or spin–orbit coupling, but for the values that name the coupling", "program": "dft", "known_error": "In our three tests on gaps that end in an empty f level, HSE06 without spin–orbit coupling lay 0 to 1.1 eV above the measured optical gap."}, "notes": ["Coordinates of k are in the reciprocal axes of the conventional cell.", "The remaining notes are on the crystal's structure and ground state.", "r²SCAN leaves the 4f electron of trivalent Ce at the Fermi level, which can make an insulator a metal. A partly filled 4f shell has several states in r²SCAN, and a calculation can end in one that is up to 0.1 eV per atom above the lowest."], "caution": "The crystal's structure or ground state is in some doubt; see the notes after the results.", "structure": {"cell": {"a": 7.465, "b": 12.918, "c": 8.202, "beta": 107.47}, "sites": [["Rb", "2a", 0, 0, 0], ["Rb", "4g", 0, 0.343, 0], ["Na", "2d", 0, 0.5, 0.5], ["Ce", "4h", 0, 0.1675, 0.5], ["Se", "4i", 0.2114, 0, 0.6949], ["Se", "8j", 0.2448, 0.322, 0.7006]], "relaxed_in": "r²SCAN+rVV10", "starting_structure": "a calculated one from the Alexandria database"}, "values": {"band_gap_eV": 2.04, "gap_type": "indirect", "valence_top_at": "zone-boundary point k = (0.5, 0.5, 0)", "conduction_bottom_at": "zone-boundary point k = (0, 0, 0.5)", "least_direct_gap_eV": 2.09, "least_direct_gap_at": "Γ", "band_gap_with_spin_orbit_eV": 1.94}, "ground_state": {"method": "r²SCAN+rVV10", "program": "dft", "energy_above_hull_meV_per_atom": 0, "band_gap_eV": 1.25, "magnetic_order": "none"}, "notes_on_the_results": {"notes": ["The gap with spin–orbit coupling is HSE06's, less the 0.10 eV that the coupling takes from the gap in r²SCAN on this structure.", "The remaining notes are on the crystal's structure and ground state.", "Its Ce comes out tetravalent, with no moment, which is doubtful in a compound without N, O, F or Cl: in our tests Ce was trivalent in all 30 such compounds that had a gap and a measured structure, though most of their formulas ask for that. So the real crystal, if it exists, may have moments on Ce, and then a narrower gap or none, whatever the method's usual error."]}, "run_times": {"this_property": ["HSE06 single point with band energies (12 atoms, 45 k-points, bands at 6 k-points): 9.1 min on 16 vCPUs (Intel Xeon).", "r²SCAN single point, 2 runs (12 atoms): 15 s (3×3×3 k-mesh) and 31 s (5×5×5 k-mesh) on 4 vCPUs.", "r²SCAN single point with band energies, 2 runs (12 atoms, 3×3×3 k-mesh): 12 s (bands at 45 k-points) and 14 s (bands at 77 k-points) on 16 vCPUs (Intel Xeon).", "r²SCAN single point with band energies (12 atoms, 3×3×3 k-mesh, bands at 17 k-points): 23 s on 4 vCPUs (AMD EPYC).", "r²SCAN+SOC single point with band energies (12 atoms, 3×3×3 k-mesh, with a search for the band edges over many further k-points): 12 s on 16 vCPUs (AMD EPYC).", "Together these used 2.7 vCPU-hours.", "Of these, the runs added for a study of the band edges with spin–orbit coupling (methods run: r²SCAN, r²SCAN+SOC) used 15 vCPU-minutes.", "A calculation may also rest on runs that weren't added for it."]}}